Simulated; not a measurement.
{"formula": "Mn3Fe", "space_group": "P4/mmm", "property": "optical response and colour of a metal", "method": {"name": "r²SCAN", "program": "dft", "known_error": "In our tests on 21 metals, its reflectance near 633 nm missed the measured one by 4 percentage points in the median, but by 19 to 28 in copper, TiN and AuAl₂, and in an earlier test by 38 in VN."}, "notes": ["The spectrum is that of independent particles, without local fields or spin–orbit coupling. The free electrons' damping isn't calculated, but taken as 0.1 eV. The transitions between bands are smeared by 0.1 eV, and their lifetimes, which would smooth peaks and dips, are left out.", "A reflectance is a flat surface's at normal incidence, and the colour is that of its mirror reflection in daylight. They and ε are means over polarisations. The film is free-standing and has that mean ε, and the sunlight is AM1.5G. The sphere is far smaller than the wavelength, and a value for a range is a mean over photon energy. The dip is the lowest clear local minimum from 390 to 750 nm, and its place is only rough.", "These are the figures of the magnetic order that is given, and can change much with that order. The plasma energy and colour can be far off if the moments are false.", "The lowest plasmon is taken as the first energy at which ε₁ rises through zero with an ε₂ under 2, or under 5 if that zero is sharp. The strongest peak of energy loss can lie far higher. Over 8 eV ε₁ often grazes zero, so the plasmon can be many eV wide, and another zero could have counted. Its energy hasn't been tested against measurement.", "The remaining notes are on the crystal's structure and ground state.", "r²SCAN puts the magnetic metals Cr, Fe and Co too low in energy beside many of their compounds, so one that has been made can seem unstable, most of all where that element is among its competing phases.", "r²SCAN can give a metal moments that are too large, or that the real one lacks, and can choose the wrong order.", "r²SCAN's large moments on Mn made several metals' volumes over 5% too large in our tests."], "caution": "The crystal's structure or ground state is in some doubt; see the notes after the results.", "structure": {"cell": {"a": 3.827, "c": 3.574}, "sites": [["Mn", "1a", 0, 0, 0], ["Mn", "2e", 0, 0.5, 0.5], ["Fe", "1c", 0.5, 0.5, 0]], "relaxed_in": "r²SCAN", "starting_structure": "a calculated one from the Open Quantum Materials Database"}, "values": {"unscreened_plasma_energy_of_free_electrons_eV": 3.33, "least_unscreened_plasma_energy_over_polarisations_eV": 3.07, "polarisation_of_plasmon_and_onset": "along c", "lowest_plasmon_eV": 12.5, "interband_onset_eV": null, "reflectance_percent": {"450 nm": 53, "550 nm": 64, "633 nm": 64, "650 nm": 64}, "permittivity_at_633_nm": {"ε1": -3.1, "ε2": 36}, "dip_in_reflectance": {"wavelength_nm": 470, "reflectance_percent": 51}, "interband_ε2": {"0.5 eV": 28, "0.75 eV": 22, "1 eV": 26, "1.25 eV": 34, "1.5 eV": 43, "2 eV": 34, "3 eV": 19, "5 eV": 6.8}, "plasmonic_quality_−ε1/ε2_at_633_nm": 0.09, "colour_CIELAB": {"L*": 83, "a*": -1, "b*": 9, "C*": 9}, "sunlight_absorbed_by_an_opaque_piece_percent": 41, "daylight_through_a_10_nm_film_percent": 16, "width_of_hyperbolic_range_eV": 0.0, "absorption_of_a_small_sphere_in_water_um2_per_um3": {"400 to 700 nm": 12, "700 to 1350 nm": 2.7}, "mean_interband_ε2_from_800_to_2500_nm": 30}, "ground_state": {"method": "r²SCAN", "program": "dft", "energy_above_hull_meV_per_atom": 49, "magnetic_order": "ferrimagnetic"}, "notes_on_the_results": {"notes": ["The free electrons' plasma energy is 3.33 eV (3.1 across c and 3.8 along c). The plasmon is given for light polarised along c, where the crystal conducts best. That polarisation's ε₁ first rises through zero at 0.70 eV, but with an ε₂ of 28 that is too damped to count as a plasmon. The lowest zero that is sharp, or has little loss, is the plasmon at 12.50 eV.", "Up to 8 eV, the mean ε₂ of the transitions between bands has a local peak of 44 at 1.6 eV. For light polarised along c, the ε₂ of the transitions between bands is already over 1 at 0.3 eV, the lowest energy that is looked at, so no onset is given. A clear window, in which it stays under 1 just above the plasmon, is looked for only where the plasmon lies under 5 eV.", "At 633 nm, by axis, ε is −5.6 + 37i across c and 1.7 + 34i along c. Depending on the polarisation, it reflects 66% across c and 61% along c, a contrast of 4 points by the unrounded values.", "The absorption of a small sphere of it in water has no strong, clear peak between 0.5 and 5 eV, but rises to 79 μm² per μm³ by 5 eV. The sphere's plasmon needs ε₁ near −3.5 and a small ε₂.", "From 0.46 eV to 0.70 eV, ε₁ is negative for one polarisation and positive for another, and that is the widest of several such stretches. But to count as hyperbolic it has to be larger in size than ε₂ in both, and no such range is 0.05 eV wide. Within that stretch it comes nearest at 0.54 eV, where ε is 8.7 + 33i across c and −10 + 39i along c.", "The remaining notes are on the crystal's structure and ground state.", "The crystal's relaxation began in space group Pm-3m with 4 atoms in the primitive cell, and didn't keep that symmetry.", "A non-collinear magnetic order, of which none was calculated, is likely to be lower."]}, "run_times": {"this_property": ["r²SCAN single point with independent-particle optics (4 atoms, 3,744 k-points, 1,872-point k-mesh for the optics, 73 bands, k·p interpolation between the k-points, spin-polarised): 2.6 min on 4 vCPUs (Intel Xeon)."]}}